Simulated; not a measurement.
{"formula": "MgHg4S5", "space_group": "I-4m2", "property": "orbital make-up of the electronic states", "method": {"name": "r²SCAN+rVV10, with Löwdin's projections of the states", "program": "our DFT code", "known_error": "In our tests on 61 crystals, our DFT code and VASP agreed within 0.05 eV on a centre and 1 point on a share nine times in ten, but another choice of orbitals often changes a share by 10 to 60% of itself, and typically moves a centre by 0.1 eV, or by 0.3 for an early metal's d and 0.7 for a metal's p."}, "notes": ["Our DFT code projects the states on free atoms' orbitals, made orthogonal by Löwdin's method, and our own script averages over energy, so counts and shares are approximate.", "A shell's centre is the mean energy of the middle 80% of its filled states, over all its element's atoms, and its marks are the means around their 10% and 90% points. Its count includes its share of the bonds, so a formally empty shell has one too.", "Energies are from the valence-band top, and states are counted down to −17 eV. A shell may have gaps between its marks, so its centre is a mean and needn't be a level. Weight in a distant band can pull a mark far out, and the centre too.", "The shares of the highest filled and the lowest empty state are means over any states that are degenerate with them. Those within 0.3 eV can differ, since a flatter band nearby can outweigh that state.", "These states are calculated without spin–orbit coupling, which would split Hg 5d, and could mix or swap the make-up of the band edges.", "The remaining notes are on the crystal's structure and ground state.", "The ground state's two gaps alone don't show whether spin–orbit coupling has inverted the bands."], "caution": "Some of these results are doubtful; see the notes after them.", "structure": {"cell": {"a": 4.144, "c": 29.047}, "sites": [["Mg", "2a", 0, 0, 0], ["Hg", "4e", 0, 0, 0.1988], ["Hg", "4e", 0, 0, 0.4037], ["S", "2c", 0, 0.5, 0.25], ["S", "4f", 0, 0.5, 0.0448], ["S", "4f", 0, 0.5, 0.6476]], "relaxed_in": "r²SCAN+rVV10", "starting_structure": "a calculated one, made by putting other elements into a structure from the Materials Project or the Crystallography Open Database and relaxing it with the learned potential PET-OMat"}, "values": {"filled_shells": {"Hg 5d": {"electrons_per_atom": 10.0, "centre_eV": -6.39, "lower_mark_eV": -6.9, "upper_mark_eV": -4.6}, "S 3p": {"electrons_per_atom": 5.1, "centre_eV": -2.57, "lower_mark_eV": -6.2, "upper_mark_eV": -0.8}}, "shares_within_0.3_eV_of_the_valence_band_top_percent": {"S 3p": 83, "Hg 5d": 14, "the rest": 3}, "shares_within_0.3_eV_of_the_conduction_band_bottom_percent": {"S 3p": 23, "Hg 5d": 2, "the rest": 74}, "shares_of_the_highest_filled_state_percent": {"S 3p": 84, "Hg 5d": 15, "the rest": 1}, "shares_of_the_lowest_empty_state_percent": {"S 3p": 11, "Hg 5d": 1, "the rest": 88}}, "ground_state": {"method": "r²SCAN+rVV10", "program": "our DFT code", "energy_above_hull_meV_per_atom": 50, "magnetic_order": "none"}, "notes_on_the_results": {"notes": ["The rest of the states lies in shells that aren't named, such as most elements' outer s, or in no orbital, as between the atoms. At the conduction-band bottom it is so large that the named shells are a poor description. Most metals' empty p shells aren't projected on, so their neighbours' counts and shares take in part of that weight.", "The remaining notes are on the crystal's structure and ground state.", "In r²SCAN+rVV10, a gap as narrow as this crystal's is often half the real one, or less."]}, "run_times": {"this_property": ["Our DFT code, r²SCAN+rVV10 single point with density of states (10 atoms, 7×7×7 k-mesh, 14×14×14 k-mesh for the density of states): 43 s on 16 vCPUs (AMD EPYC)."]}}